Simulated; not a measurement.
{"title": "an adsorbed Au atom taking F from the terrace, and leaving as AuF, on Au(111) with 1 F on the cell's terrace", "sort": "a metal adatom's uptake of a ligand, and its desorption", "process": "chemical etching, by neutral molecules or atoms in a vacuum, with no ions, light or solvent", "equation": "*Au + *F → AuF(g)", "notation": "A star marks an atom or group that is bound to the metal, and (g) one molecule in the gas. The adatom is written with every ligand that touches it, whether or not that also touches the terrace.", "surface": "Au(111), with one Au adatom as *Au, and 1 further F on the terrace in each cell (0.9 per nm²). A learned potential relaxed 240 arrangements, and DFT 3 of the lowest that have just those ligands on the adatom, a further F near it and a whole terrace. The lowest that kept those ligands and the terrace in DFT is used, and another form may be lower.", "series": [{"series": "A metal's adatom takes a ligand from the terrace and desorbs (the element that it takes: F; the atoms of that element that it already has: 0; its other ligands, which are O atoms: 0; the atoms of that element on the cell's terrace: 1)", "what_changes": "the metal and its face", "here": "Au on Au(111)"}, {"series": "A metal's adatom takes a ligand from the terrace and desorbs (the metal and its face: Au on Au(111); the atoms of that element that it already has: 0; its other ligands, which are O atoms: 0; the atoms of that element on the cell's terrace: 1)", "what_changes": "the element that it takes", "here": "F"}, {"series": "A metal's adatom takes a ligand from the terrace and desorbs (the metal and its face: Au on Au(111); the element that it takes: F; its other ligands, which are O atoms: 0; the atoms of that element on the cell's terrace: 1)", "what_changes": "the atoms of that element that it already has", "here": 0}], "method": {"slab": "The slab was cut from the bulk crystal, with 4 atomic layers. The lowest 2 are held at the bulk's places. For this record DFT relaxed all but the 32 held atoms of the slab's 66 (Au₆₅F), in a periodic cell of 11.60 by 11.60 Å at 120° (1.16 nm²) that is 22.5 Å high.", "dft": "Plane-wave PAW DFT, with a cutoff of 570 eV (around which the plane waves fade out), a 4×4 mesh of k-points shifted from Γ by 0.5 and 0.5 of a step, Gaussian smearing of 0.2 eV and a dipole correction. Each gas is one molecule in a box, at the same cutoff. Structures were converged on r²SCAN+rVV10's own forces, to 0.03 eV/Å unless a doubt says otherwise, by our optimiser, in which a learned potential only chooses the next point. Each energy is then a single point with a search for lower electronic states, magnetic ones included. The values in rev-vdW-DF2 and RPBE are such single points on r²SCAN+rVV10's structures, and not those methods' own minima or saddles. RPBE has no dispersion term, so can put a state that dispersion binds, as it does a large adsorbed molecule, far too high.", "search": "Paths were searched with the potential PET-MAD (PET-MAD-S 1.6, learned from r²SCAN without spin), with D3(BJ) added. From 2 choices of reacting atoms it relaxed 95 poses with the bonds half made, tried to climb from 2 of them to saddles, and drove the bonds from 10 other starts, and found 12 paths, repeats included. The choices were of these sorts: with F pulled along the terrace; with F pulled off the terrace. 5 of the lowest paths were then tried in DFT. Each saddle has a negative curvature in DFT, and was followed down on both sides. A lower path, or another reaction altogether, may exist. Beside those counts, a second search from 22 new starts, with another learned potential, offered DFT one further path. The path from those searches leaves out a move of over 1 Å on the terrace. So a learned potential tried 154 hops, turns and uptakes, in search of a whole route, with any minima that the terrace's symmetry or an exchange of like atoms relates taken as one. DFT sized 3 routes, by a few steps of relaxation at new minima, and across the proposed modes of new saddles. The record gives the best that DFT then followed, with each saddle converged and followed down on both sides, and from intermediate 1 on it's the earlier path. ", "zero_point_terms": "They are harmonic, from the vibrations of 8 atoms at and around the reacting bonds, with all the others held.", "warnings": "The optimiser's points go through the program's interface for dynamics, which can warn of a trajectory's energy whenever the search jumps to an unrelated structure. A real change of electronic state at a given structure shows against its single point, and is then listed as a doubt."}, "known_errors": ["This sort of step hasn't been checked against measurements. In a related check of 14 measured bonds of H, O, Cl and I atoms to metals, r²SCAN+rVV10 overbound by a mean 12% (28% in the four with a halogen), where RPBE erred by 5%.", "In 25 such steps whose site and path were searched again, from other seeds and harder, the barrier moved by a mean 0.09 eV (16%). It fell by 0.1 to 0.2 eV in four, and rose by 0.1 to 0.5 eV in six. ", "Energies are electronic ones, extrapolated to no smearing, with no zero-point, thermal or entropy terms and no spin–orbit coupling. They hold for this slab and coverage, and the slab's size wasn't varied for this case.", "The adatom stands for one that a step edge, an ion or earlier etching has supplied, and the cost of making it isn't included. Real metals often etch through a thicker reacted layer, or as dimers and trimers, which weren't calculated."], "doubts": ["The slab lacks the real face's herringbone reconstruction.", "Some of these results are doubtful; see the notes after them."], "reacting_bonds": {"mechanism_searched": "The adatom binds one more F, which may also stay bound to the terrace. The path ends at the adsorbed AuF, if that has a minimum, and the desorption is then given only as an energy.", "bonds_to_form": ["Au65–F66"], "bonds_free_to_break_or_stay": ["Au50–F66", "Au54–F66"]}, "outcome": "Two saddles were found on the path. The step's largest rise is from the path's end to the products apart. The barrier's saddle is that of the approach across the terrace, with the new bond's atoms still 3.6 Å apart. The new bond forms over another saddle than the barrier's, which r²SCAN+rVV10 puts at +0.06 eV from the surface before the step. At the path's end the new ligand is on 1 terrace atom.", "values": [{"quantity": "barrier", "definition": "The energy of saddle 1 less that of the surface before the step. It's the path's largest rise from a minimum to a later saddle.", "eV": {"r²SCAN+rVV10": 0.08, "rev-vdW-DF2": 0.09, "RPBE": 0.09}, "agreement": "The slab's 2 methods with dispersion span 0.01 eV.", "zero_point_term_to_add_eV": {"r²SCAN+rVV10": 0.0}}, {"quantity": "reverse barrier", "definition": "The energy of saddle 1 less that of the path's end. It's the largest such rise on the way back from the path's end, from a minimum that has the new bond, and before any clearly lower one that lacks it.", "eV": {"r²SCAN+rVV10": 0.17, "rev-vdW-DF2": 0.2, "RPBE": 0.27}, "agreement": "The slab's 2 methods with dispersion span 0.03 eV, or 18% of r²SCAN+rVV10's value.", "zero_point_term_to_add_eV": {"r²SCAN+rVV10": 0.0}}, {"quantity": "largest rise", "definition": "Each method's own largest rise from one state to a later one, between the reactants and the products, among the states that it calculated. In r²SCAN+rVV10 it's from the path's end to the products apart.", "eV": {"r²SCAN+rVV10": 2.82, "rev-vdW-DF2": 2.31, "RPBE": 1.33}, "agreement": "The slab's 2 methods with dispersion span 0.51 eV, or 18% of r²SCAN+rVV10's value.", "zero_point_term_to_add_eV": {"r²SCAN+rVV10": -0.02}}, {"quantity": "reaction energy", "definition": "The energy of the products apart less that of the surface before the step. It's negative where the step releases energy. The surface after was relaxed from this path's end, and may not be in its lowest form.", "eV": {"r²SCAN+rVV10": 2.73, "rev-vdW-DF2": 2.19, "RPBE": 1.16}, "agreement": "The slab's 2 methods with dispersion agree on the sign, and span 0.54 eV, or 20% of r²SCAN+rVV10's value. RPBE, without dispersion, has the same sign as r²SCAN+rVV10.", "zero_point_term_to_add_eV": {"r²SCAN+rVV10": -0.02}}, {"quantity": "reaction energy before anything leaves", "definition": "The energy of the path's end less that of the surface before the step. The path's end may not be the adsorbed product's lowest form.", "eV": {"r²SCAN+rVV10": -0.09, "rev-vdW-DF2": -0.12, "RPBE": -0.17}, "agreement": "The slab's 2 methods with dispersion agree on the sign, and span 0.03 eV. RPBE, without dispersion, has the same sign as r²SCAN+rVV10.", "zero_point_term_to_add_eV": {"r²SCAN+rVV10": 0.0}}, {"quantity": "desorption energy of what leaves", "definition": "The energy of the products apart less that of the path's end. It includes the surface's relaxation afterwards, and no barrier to it was searched for. The path's end may not be the adsorbed product's lowest form.", "eV": {"r²SCAN+rVV10": 2.82, "rev-vdW-DF2": 2.31, "RPBE": 1.33}, "agreement": "The slab's 2 methods with dispersion agree on the sign, and span 0.51 eV, or 18% of r²SCAN+rVV10's value. RPBE, without dispersion, has the same sign as r²SCAN+rVV10.", "zero_point_term_to_add_eV": {"r²SCAN+rVV10": -0.02}}, {"quantity": "reaction energy to the lowest adsorbed product found", "definition": "The energy of the lowest adsorbed product of a separate search, to which no path was calculated, less that of the surface before the step. In it the adatom is on 3 terrace atoms, and has F at 1.96 Å (clear of the terrace).", "eV": {"r²SCAN+rVV10": -0.25, "rev-vdW-DF2": -0.38, "RPBE": -0.66}, "agreement": "The slab's 2 methods with dispersion agree on the sign, and span 0.13 eV, or 52% of r²SCAN+rVV10's value. RPBE, without dispersion, has the same sign as r²SCAN+rVV10."}, {"quantity": "desorption energy from the lowest adsorbed product found", "definition": "The energy of the products apart less that of this adsorbed product. No barrier to it was searched for.", "eV": {"r²SCAN+rVV10": 2.97, "rev-vdW-DF2": 2.57, "RPBE": 1.82}, "agreement": "The slab's 2 methods with dispersion agree on the sign, and span 0.40 eV, or 13% of r²SCAN+rVV10's value. RPBE, without dispersion, has the same sign as r²SCAN+rVV10."}], "rate_constants": {"about": "log₁₀ of rates in s⁻¹ over one saddle at one site, by harmonic transition-state theory. Each takes its method's energies, and r²SCAN+rVV10's quantum vibrations of the atoms that the zero-point terms cover, with those under 50 cm⁻¹ raised to that. The spread is that of the methods with dispersion. It isn't the whole error, since tunnelling, other paths, anharmonic motion and the other atoms' entropy are left out. None is given where a barrier is too low for the theory, or from a molecule that the method binds by under 3kT. They haven't been checked against measurements, and aren't rates of growth or etching.", "tables": [{"of": "From the surface before the step over saddle 1. The products lie above this saddle, so the whole step can be far slower.", "rates": [{"celsius": 25, "log10_per_second": {"r²SCAN+rVV10": 10.9, "rev-vdW-DF2": 10.8, "RPBE": 10.7}, "spread_in_decades": 0.1}, {"celsius": 250, "log10_per_second": {"r²SCAN+rVV10": 11.5, "rev-vdW-DF2": 11.4, "RPBE": 11.3}, "spread_in_decades": 0.1}, {"celsius": 600, "log10_per_second": {"r²SCAN+rVV10": 11.8, "rev-vdW-DF2": 11.8, "RPBE": 11.7}, "spread_in_decades": 0.0}]}, {"of": "Backwards from the path's end over saddle 1.", "rates": [{"celsius": 25, "log10_per_second": {"r²SCAN+rVV10": 9.3, "rev-vdW-DF2": 8.7, "RPBE": 7.7}, "spread_in_decades": 0.6}, {"celsius": 250, "log10_per_second": {"r²SCAN+rVV10": 10.5, "rev-vdW-DF2": 10.2, "RPBE": 9.6}, "spread_in_decades": 0.3}, {"celsius": 600, "log10_per_second": {"r²SCAN+rVV10": 11.2, "rev-vdW-DF2": 11.0, "RPBE": 10.6}, "spread_in_decades": 0.2}]}]}, "states": {"about": "All of these are r²SCAN+rVV10's, unless a key names another method. An atom's number is its place in the cell, and a bonded neighbour is any atom within about 1.3 times the sum of the covalent radii, which at a saddle can be a mere contact. Energies count from the surface before the step, with any arriving gas far away. An imaginary wavenumber is from DFT's curvature along a direction that the optimiser's model gave, so its size is a lower limit. Where a molecule has no bound empty level, its LUMO is a state of its box. A d band's centre is taken from 10 eV below the Fermi level to 5 eV above. The dipole is the whole cell's, and is positive where its positive end is on top.", "in_order": [{"state": "the surface before the step", "is": "a minimum", "energy_eV": 0.0, "lengths_Å": {"Au65–F66": 4.38, "Au50–F66": 2.35, "Au54–F66": 2.35}, "bonded_neighbours_Å": {"Au50": "F66 2.35, Au51 2.78, Au62 2.79, Au34 2.80, Au61 2.92, Au33 2.92, Au55 2.92, Au38 2.93", "Au54": "F66 2.35, Au59 2.77, Au42 2.79, Au58 2.82, Au55 2.87, Au53 2.87, Au38 2.92, Au37 2.94", "Au65": "Au53 2.68, Au52 2.70, Au56 2.70", "F66": "Au49 2.33, Au50 2.35, Au54 2.35"}, "bader_charges_e": {"Au50": 0.13, "Au54": 0.13, "Au65": -0.05, "F66": -0.66}, "work_function_eV": 5.27, "d_band_centres_from_the_fermi_level_eV": {"Au50": -3.59, "Au54": -3.61, "Au65": -3.0}, "dipole_e_Å": -0.01}, {"state": "the path's start", "is": "a minimum", "energy_eV": 0.0, "lengths_Å": {"Au65–F66": 4.38, "Au50–F66": 2.35, "Au54–F66": 2.35}}, {"state": "saddle 1", "is": "a saddle", "energy_eV": 0.08, "lengths_Å": {"Au65–F66": 3.64, "Au50–F66": 2.32, "Au54–F66": 2.32}, "angles_deg": {"Au50–F66–Au65": 142, "Au54–F66–Au65": 92}, "imaginary_wavenumber_per_cm": 25, "bonded_neighbours_Å": {"Au50": "F66 2.32, Au51 2.77, Au62 2.79, Au34 2.81, Au61 2.91, Au33 2.91, Au38 2.93, Au55 2.95", "Au54": "F66 2.32, Au59 2.76, Au42 2.77, Au58 2.82, Au53 2.90, Au38 2.90, Au55 2.93, Au37 2.94", "Au65": "Au53 2.63, Au52 2.64, Au49 2.96", "F66": "Au54 2.32, Au50 2.32, Au49 2.39"}, "bader_charges_e": {"Au50": 0.14, "Au54": 0.14, "Au65": -0.04, "F66": -0.66}, "work_function_eV": 5.27, "dipole_e_Å": -0.01, "other_bonds_since_the_reactants": "Au49–Au65 formed"}, {"state": "intermediate 1", "is": "a minimum", "energy_eV": 0.01, "lengths_Å": {"Au65–F66": 3.25, "Au50–F66": 2.3, "Au54–F66": 2.26}, "other_bonds_since_the_reactants": "Au49–Au65 formed, and Au56–Au65 parted"}, {"state": "saddle 2", "is": "a saddle", "energy_eV": 0.06, "lengths_Å": {"Au65–F66": 2.7, "Au50–F66": 2.71, "Au54–F66": 2.2}, "angles_deg": {"Au50–F66–Au65": 121, "Au54–F66–Au65": 101}, "imaginary_wavenumber_per_cm": 79, "bonded_neighbours_Å": {"Au50": "9 Au at 2.81 to 3.11", "Au54": "F66 2.20, 8 Au at 2.77 to 3.11", "Au65": "Au49 2.65, Au53 2.67, Au52 2.67", "F66": "Au54 2.20"}, "bader_charges_e": {"Au50": 0.07, "Au54": 0.19, "Au65": 0.06, "F66": -0.67}, "work_function_eV": 5.37, "dipole_e_Å": -0.07, "other_bonds_since_the_reactants": "Au49–Au65 formed, and Au56–Au65 parted"}, {"state": "the path's end", "is": "a minimum", "energy_eV": -0.09, "lengths_Å": {"Au65–F66": 2.17, "Au50–F66": 3.81, "Au54–F66": 2.36}, "bonded_neighbours_Å": {"Au50": "9 Au at 2.82 to 2.97", "Au54": "F66 2.36, 9 Au at 2.89 to 3.01", "Au65": "F66 2.17, Au49 2.65, Au53 2.65, Au52 2.65", "F66": "Au65 2.17, Au54 2.36"}, "bader_charges_e": {"Au50": -0.01, "Au54": 0.16, "Au65": 0.22, "F66": -0.65}, "work_function_eV": 5.53, "dipole_e_Å": -0.19, "other_bonds_since_the_reactants": "Au49–Au65 formed, and Au49–F66 and Au56–Au65 parted"}, {"state": "the surface after the step", "is": "a minimum", "bonded_neighbours_Å": {"Au50": "9 Au at 2.90 to 2.92", "Au54": "9 Au at 2.90 to 2.92"}, "bader_charges_e": {"Au50": -0.03, "Au54": -0.03}, "work_function_eV": 5.26, "dipole_e_Å": -0.01}, {"state": "the leaving gas", "is": "a molecule of AuF", "lengths_Å": {"Au65–F66": 1.91}, "bonded_neighbours_Å": {"Au65": "F66 1.91", "F66": "Au65 1.91"}, "bader_charges_e": {"Au65": 0.53, "F66": -0.53}, "homo_lumo_gap_eV": {"r²SCAN+rVV10": 2.55}}]}, "structures": {"about": "Positions in Å of the reacting groups and the atoms that hold them, with the vacuum along +z. The minima and saddles are r²SCAN+rVV10's. The slab is periodic in its plane, so two bonded atoms may be printed a cell apart.", "the path's start": "Au49 -0.01 6.50 13.09; Au50 -1.61 9.29 13.08; Au52 1.39 4.07 13.11; Au53 2.94 6.80 13.05; Au54 1.59 9.33 13.07; Au56 4.42 4.15 13.12; Au65 2.87 5.09 15.12; F66 0.01 8.35 14.50", "saddle 1": "Au49 0.05 6.45 13.18; Au50 -1.59 9.28 13.09; Au52 1.39 3.98 13.03; Au53 3.04 6.84 13.01; Au54 1.60 9.36 13.06; Au56 4.30 4.23 13.20; Au65 2.11 5.49 15.07; F66 0.04 8.43 14.51", "saddle 2": "Au49 -0.19 6.69 12.97; Au50 -1.51 9.25 13.11; Au52 1.48 4.09 13.17; Au53 3.05 6.74 13.06; Au54 1.60 9.30 13.09; Au56 4.38 4.18 13.11; Au65 1.37 6.03 15.01; F66 0.47 8.57 14.84", "the path's end": "Au49 -0.23 6.74 12.96; Au50 -1.51 9.26 13.11; Au52 1.44 4.10 13.26; Au53 3.11 6.74 12.96; Au54 1.43 9.23 13.17; Au56 4.36 4.16 13.11; Au65 1.44 6.16 14.93; F66 1.43 8.29 15.33"}, "notes_on_the_results": {"doubts": ["At saddle 1 none of the step's own bonds is clearly forming or breaking: each is either well beyond a bond's length or little changed by the unstable mode, in which Au65 moves most. So it's either a very loose saddle or that of another motion on the way, such as a group's turning. Values that rest on it are this path's, and a better path may lie lower."]}, "run_times": ["search for an adatom's site with the learned potential PET-MAD and D3(BJ), 2 runs (66 atoms): 371 to 417 s each on 16 vCPUs (AMD EPYC, Intel Xeon).", "r²SCAN+rVV10 relaxation, with the learned potential PET-MAD choosing the steps, 9 runs (64 to 66 atoms): 141 to 716 s each on 16 vCPUs (AMD EPYC, AMD EPYC 9755, Intel Xeon).", "r²SCAN+rVV10 single point, with a search for lower electronic states, 12 runs (64 to 66 atoms): 616 to 2,375 s each on 16 vCPUs (AMD EPYC, AMD EPYC 9755, Intel Xeon).", "r²SCAN+rVV10 relaxations of a molecule in the DFT code, from several shapes and spins (2 atoms): 563 s on 8 vCPUs (Intel Xeon).", "search for the step's paths with the learned potential PET-MAD and D3(BJ) (66 atoms): 238 s on 16 vCPUs (Intel Xeon).", "starts for a second search with the learned potential PET-MAD and D3(BJ) (66 atoms): 274 s on 8 vCPUs (AMD EPYC).", "searches for saddles and their ends with a learned potential, and not DFT, 6 runs (66 atoms): 9 to 41 s each on one shared H100.", "single points on a second search's paths with the learned potential PET-MAD and D3(BJ) (66 atoms): 22 s on 4 vCPUs (AMD EPYC).", "r²SCAN+rVV10 search for saddles and their ends in the DFT code, with the learned potential PET-MAD choosing the steps, 2 runs (66 atoms): 2,398 to 4,700 s each on 16 vCPUs (AMD EPYC 9755, Intel Xeon).", "r²SCAN+rVV10 relaxation of a molecule in the DFT code, with the learned potential PET-MAD choosing the steps, 2 runs (2 atoms): 43 to 48 s each on 8 vCPUs (Intel Xeon).", "r²SCAN+rVV10 single point of a molecule in the DFT code, with a search for lower electronic states, 2 runs (2 atoms): 40 to 76 s each on 8 vCPUs (Intel Xeon).", "rev-vdW-DF2 single point of a molecule in the DFT code, with a search for lower electronic states (2 atoms): 11 s on 8 vCPUs (AMD EPYC).", "RPBE single point of a molecule in the DFT code, with a search for lower electronic states (2 atoms): 20 s on 8 vCPUs (Intel Xeon).", "rev-vdW-DF2 single point, with a search for lower electronic states, 3 runs (66 atoms): 572 to 771 s each on 16 vCPUs (AMD EPYC 9755, Intel Xeon).", "RPBE single point, with a search for lower electronic states, 3 runs (66 atoms): 631 to 793 s each on 16 vCPUs (AMD EPYC 9755, Intel Xeon).", "rev-vdW-DF2 single points on 3 structures in the DFT code, with a search for lower electronic states (66 atoms): 1,537 s on 16 vCPUs (Intel Xeon).", "RPBE single points on 3 structures in the DFT code, with a search for lower electronic states (66 atoms): 2,272 s on 16 vCPUs (Intel Xeon).", "r²SCAN+rVV10 force constants by finite differences in the DFT code, 5 runs (64 to 66 atoms): 1,793 to 4,090 s each on 16 vCPUs (AMD EPYC, AMD EPYC 9755, Intel Xeon).", "r²SCAN+rVV10 force constants by finite differences in the DFT code (2 atoms): 40 s on 8 vCPUs (Intel Xeon).", "relaxations with a learned potential, and not DFT (66 atoms): 1 s on one shared H100.", "r²SCAN+rVV10 rough relaxation of a proposed saddle across its mode in the DFT code, with the learned potential PET-MAD choosing the steps, 7 runs (66 atoms): 199 to 344 s each on 16 vCPUs (AMD EPYC 9755, Intel Xeon 6975P-C, Intel Xeon Platinum 8488C).", "r²SCAN+rVV10 rough relaxation of a proposed minimum in the DFT code, with the learned potential PET-MAD choosing the steps, 4 runs (66 atoms): 253 to 272 s each on 16 vCPUs (AMD EPYC 9755)."]}